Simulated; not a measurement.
{"material": "amorphous SiO₂/largely crystalline HfO₂ with an oxide layer of 50% Al and 50% Ge", "family": "dipole layers between amorphous silica and largely crystalline hafnia", "design": {"dopant": "Ge", "codopant": "Al", "share": 50}, "added_cations_1e14_per_cm2": {"Al": 3.63, "Ge": 3.63}, "method": "Learned potentials made this structure. NEP89 quenched the two films, and PET-MAD relaxed them, and then, with every mass set to 25 u, melted the middle of the stack at 5000 K, held it at 3200 K for 4.5 ps, cooled it to 1400 K in 9 ps and then to 100 K, and relaxed it. r²SCAN at 500 eV (PAW, Γ point, dipole correction) then relaxed it for up to 12 steps, towards 0.12 eV/Å. Atoms tagged 0 stayed where the potentials put them, and those tagged 2 moved as one body. The undoped stacks' and crystalline oxides' values were calculated beforehand in the DFT code, with the same PAW files. A threshold shift is the vacuum step of a blank, which is the same stack with a layer of HfO₂, less this stack's.", "check_against_measurements": "This method missed its check: for six elements, differences between mean shifts were 0.32 V off, where 0.25 was allowed and predicting no change gives 0.44. That supports a large change's direction, and not its size. The other quantities are unchecked. Measured with Al alone, in other stacks: +40 mV for each 10¹⁴/cm² (Suarez-Segovia et al., IEEE Electron Device Letters), and +0.12 V for 0.56 nm of its oxide (Zheng et al., IEEE Transactions on Electron Devices, 2022). No measured shift was compared for Ge.", "limits": "There is no silicon channel, gate metal or fixed charge, and the layer was put at the interface by hand. The potentials have no explicit long-range electrostatics. PET-MAD's energies favour large dipoles more than r²SCAN's do, so it probably exaggerates differences between layers. The slab's free faces can set its gap. The melt's height is fixed by an assumed volume for each oxide, which the added thickness mostly repeats.", "note": "This is one small glass. Its step scatters from glass to glass by 0.6 to 1.2 V, depending on the layer, so only the mean of many is a prediction. A state's shares are as the DFT code divides it among the atoms, and another division would give other shares.", "zero_of_the_shifts": "The blank only adds HfO₂ to HfO₂, which should shift nothing, yet its vacuum step lies 0.26 ± 0.05 V from that of the stack with no layer, for an unknown cause. So the zero of these shifts is unsure by about that much, and those from the blank were mostly more negative than the measured ones.", "threshold_shift_of_all_cells_V": {"mean": 0.237, "standard_error": 0.084, "cells": 124, "mean_from_the_stack_with_no_layer": 0.502}, "r2SCAN": {"vacuum_step_hafnia_less_silica_eV": -0.973, "slab_gap_eV": 4.001, "highest_filled_state_shares": {"O": 0.95, "Si": 0.0, "Hf": 0.04, "Ge": 0.0, "Al": 0.0}, "lowest_empty_state_shares": {"O": 0.56, "Si": 0.03, "Hf": 0.1, "Ge": 0.28, "Al": 0.03}, "threshold_shift_V": -0.172, "largest_force_left_eV_per_angstrom": 0.093, "dopants": {"Al": {"effective_coordination_number": 4.16, "oxygen_bond_angstrom": 1.799, "share_of_its_oxygens_on_Si": 0.21, "share_of_its_oxygens_on_Hf": 0.57}, "Ge": {"effective_coordination_number": 4.42, "oxygen_bond_angstrom": 1.786, "share_of_its_oxygens_on_Si": 0.27, "share_of_its_oxygens_on_Hf": 0.33}}, "Si_O_Si_bridges": 42, "oxygens_on_one_Si": 12, "O_O_bonds": 0}, "structure_from_the_learned_potentials": {"cell_angstrom": [10.5, 10.5, 29.0], "elements": "O O O O O O O O O Si O O Si Si O Si Si Si O O O O O O O Si O O O O O Si O O O O O O O O O O Si Si Si O Si O O O Si O O O Si Si O O Si Si Si O Si O Si Si O O Si O Si Si O Hf O O Hf Hf Hf O O Hf Hf O O O O Hf O O O O Hf Hf Hf Hf Hf O O O O Hf Hf O O O Hf O Hf O O O Hf Hf O O Hf O O Hf O Hf O O O Hf Hf O O O O O O Hf O O O O O O O O O O O O O O O O Ge Al Al O Ge Ge O O O O O Al Ge Al O O", "tags": "0110111011010100010100100010011100100001110011011111110100010000010011112111221212211112112211111122211222221222112122222212122111112212221211111111111111111111111111", "positions_angstrom": [[2.528, 2.356, 7.917], [2.781, 8.062, 11.31], [9.427, 0.572, 10.494], [9.384, 2.866, 5.644], [3.767, 3.92, 12.776], [1.75, 2.824, 17.713], [0.832, 9.228, 10.109], [5.701, 1.542, 8.302], [4.831, 2.26, 10.847], [1.714, 7.855, 10.116], [9.777, 0.232, 5.914], [0.896, 4.238, 11.762], [1.121, 2.605, 8.691], [2.226, 0.919, 13.442], [4.651, 5.591, 5.374], [5.046, 5.304, 8.528], [5.757, 1.38, 6.689], [9.784, 9.622, 9.94], [10.267, 6.33, 7.729], [9.368, 2.724, 11.749], [6.161, 8.542, 8.032], [0.676, 4.146, 8.534], [1.839, 5.334, 17.858], [8.3, 8.687, 6.362], [2.06, 7.514, 8.515], [2.782, 2.344, 6.298], [3.576, 1.223, 12.672], [6.246, 7.569, 5.589], [6.214, 5.723, 7.497], [8.938, 8.611, 10.902], [0.83, 6.611, 10.632], [10.437, 5.46, 11.26], [2.756, 3.814, 5.61], [6.211, 10.37, 6.215], [7.332, 2.171, 10.222], [10.495, 1.789, 7.849], [9.468, 9.701, 8.368], [2.093, 6.323, 6.205], [4.251, 1.66, 6.076], [6.166, 8.684, 10.74], [1.163, 2.168, 10.228], [7.35, 6.84, 9.87], [6.706, 8.83, 6.535], [8.045, 3.649, 6.23], [5.574, 4.446, 16.594], [7.737, 0.68, 12.461], [3.29, 5.213, 6.193], [7.459, 7.219, 12.656], [0.975, 1.635, 12.737], [4.778, 6.657, 9.397], [4.512, 2.524, 12.412], [5.652, 4.048, 9.308], [4.18, 7.772, 13.837], [9.687, 5.953, 12.594], [1.117, 7.121, 7.244], [8.39, 1.535, 11.245], [1.428, 1.684, 5.649], [7.371, 4.934, 5.402], [9.78, 4.975, 8.496], [0.488, 2.674, 11.615], [6.162, 5.963, 5.891], [6.855, 2.518, 6.254], [9.676, 9.382, 6.797], [8.59, 4.231, 7.67], [10.389, 1.69, 6.218], [6.019, 7.708, 9.4], [3.717, 4.89, 7.723], [0.492, 8.458, 6.552], [7.545, 7.851, 11.159], [9.391, 5.077, 10.072], [5.862, 2.48, 9.63], [8.55, 6.455, 13.602], [3.505, 9.105, 23.626], [3.315, 5.235, 14.195], [0.198, 0.011, 19.767], [4.949, 5.09, 15.247], [1.756, 2.704, 23.196], [1.757, 7.953, 23.193], [1.839, 10.186, 15.905], [7.008, 6.664, 23.562], [8.97, 4.559, 18.334], [3.506, 5.289, 22.095], [5.257, 7.952, 23.194], [2.032, 9.762, 13.659], [10.498, 0.545, 16.501], [5.028, 5.49, 17.797], [7.028, 5.946, 19.903], [0.01, 0.04, 22.095], [3.328, 7.804, 19.162], [3.484, 2.642, 19.666], [0.004, 3.855, 23.619], [5.255, 9.42, 21.806], [1.623, 1.529, 19.429], [3.348, 4.013, 18.265], [3.91, 9.534, 18.336], [10.245, 9.45, 18.124], [5.195, 6.64, 19.445], [5.402, 0.429, 17.936], [0.007, 6.665, 23.562], [3.508, 1.415, 23.568], [1.757, 4.169, 21.804], [7.139, 9.855, 18.35], [5.345, 1.716, 19.572], [8.759, 9.424, 21.802], [1.759, 1.442, 21.614], [8.76, 6.694, 21.608], [8.756, 2.702, 23.189], [0.007, 9.107, 23.62], [8.707, 2.902, 19.461], [7.004, 3.853, 23.615], [5.253, 1.44, 21.608], [7.008, 1.414, 23.559], [8.879, 6.553, 19.286], [1.722, 6.522, 19.466], [5.256, 6.692, 21.61], [8.498, 9.446, 16.833], [5.255, 2.703, 23.189], [8.756, 4.172, 21.801], [8.762, 1.444, 21.606], [0.006, 5.288, 22.094], [1.759, 6.691, 21.61], [7.007, 0.037, 22.093], [6.724, 3.06, 19.731], [3.507, 3.856, 23.621], [4.744, 3.139, 17.13], [7.006, 5.289, 22.093], [3.507, 0.038, 22.099], [0.001, 5.587, 20.071], [5.634, 10.292, 14.195], [5.745, 8.412, 18.612], [3.532, 5.373, 19.941], [3.598, 0.16, 19.956], [1.759, 9.417, 21.802], [8.758, 7.955, 23.19], [6.889, 0.306, 20.034], [3.506, 6.664, 23.565], [0.007, 1.414, 23.565], [5.254, 4.17, 21.799], [2.018, 10.329, 17.912], [7.007, 9.105, 23.619], [8.446, 1.416, 18.019], [5.834, 2.444, 13.38], [7.12, 4.066, 16.608], [9.773, 3.281, 16.2], [8.563, 8.623, 19.179], [1.762, 6.874, 13.993], [8.068, 5.372, 14.669], [0.751, 8.507, 16.185], [2.194, 4.303, 15.37], [7.869, 1.336, 15.207], [6.78, 1.06, 13.872], [0.958, 4.14, 16.637], [2.64, 8.183, 13.043], [0.321, 7.667, 18.68], [8.662, 4.964, 16.425], [9.127, 1.635, 16.371], [2.263, 1.365, 14.981], [8.305, 6.653, 17.176], [10.431, 5.584, 16.055], [0.117, 2.685, 19.847], [3.78, 9.31, 16.164], [8.072, 7.961, 16.002], [5.046, 8.824, 14.939], [0.442, 7.078, 15.221], [9.243, 7.611, 14.614], [6.384, 8.063, 15.683]]}, "structure_after_r2SCAN": {"cell_angstrom": [10.5, 10.5, 29.0], "elements": "O O O O O O O O O Si O O Si Si O Si Si Si O O O O O O O Si O O O O O Si O O O O O O O O O O Si Si Si O Si O O O Si O O O Si Si O O Si Si Si O Si O Si Si O O Si O Si Si O Hf O O Hf Hf Hf O O Hf Hf O O O O Hf O O O O Hf Hf Hf Hf Hf O O O O Hf Hf O O O Hf O Hf O O O Hf Hf O O Hf O O Hf O Hf O O O Hf Hf O O O O O O Hf O O O O O O O O O O O O O O O O Ge Al Al O Ge Ge O O O O O Al Ge Al O O", "tags": "0110111011010100010100100010011100100001110011011111110100010000010011112111221212211112112211111122211222221222112122222212122111112212221211111111111111111111111111", "positions_angstrom": [[2.528, 2.356, 7.917], [2.885, 8.106, 11.215], [9.487, 0.577, 10.495], [9.384, 2.866, 5.644], [3.868, 4.013, 12.599], [1.818, 2.859, 17.514], [0.855, 9.225, 10.106], [5.701, 1.542, 8.302], [5.02, 2.219, 10.848], [1.757, 7.87, 10.097], [9.777, 0.232, 5.914], [0.953, 4.232, 11.737], [1.121, 2.605, 8.691], [2.293, 0.96, 13.368], [4.651, 5.591, 5.374], [5.046, 5.304, 8.528], [5.757, 1.38, 6.689], [9.812, 9.626, 9.934], [10.267, 6.33, 7.729], [9.396, 2.743, 11.732], [6.161, 8.542, 8.032], [0.676, 4.146, 8.534], [1.918, 5.377, 17.645], [8.3, 8.687, 6.362], [2.06, 7.514, 8.515], [2.782, 2.344, 6.298], [3.589, 1.318, 12.548], [6.246, 7.569, 5.589], [6.214, 5.723, 7.497], [8.961, 8.612, 10.883], [0.918, 6.613, 10.646], [10.508, 5.459, 11.236], [2.756, 3.814, 5.61], [6.211, 10.37, 6.215], [7.476, 2.228, 10.063], [10.495, 1.789, 7.849], [9.468, 9.701, 8.368], [2.093, 6.323, 6.205], [4.251, 1.66, 6.076], [6.186, 8.675, 10.726], [1.182, 2.159, 10.222], [7.375, 6.849, 9.81], [6.706, 8.83, 6.535], [8.045, 3.649, 6.23], [5.658, 4.443, 16.431], [7.674, 0.733, 12.33], [3.29, 5.213, 6.193], [7.478, 7.168, 12.575], [0.985, 1.647, 12.739], [4.784, 6.652, 9.404], [4.582, 2.582, 12.355], [5.667, 4.058, 9.301], [4.245, 7.756, 13.721], [9.759, 5.953, 12.558], [1.117, 7.121, 7.244], [8.431, 1.57, 11.174], [1.428, 1.684, 5.649], [7.371, 4.934, 5.402], [9.78, 4.975, 8.496], [0.514, 2.677, 11.608], [6.162, 5.963, 5.891], [6.855, 2.518, 6.254], [9.676, 9.382, 6.797], [8.59, 4.231, 7.67], [10.389, 1.69, 6.218], [6.023, 7.705, 9.391], [3.717, 4.89, 7.723], [0.492, 8.458, 6.552], [7.57, 7.844, 11.108], [9.425, 5.107, 10.072], [5.958, 2.5, 9.588], [8.585, 6.437, 13.516], [3.581, 9.159, 23.416], [3.419, 5.313, 14.033], [0.26, 0.065, 19.586], [5.04, 5.093, 15.083], [1.832, 2.759, 22.986], [1.832, 8.008, 22.984], [1.897, 10.191, 15.782], [7.084, 6.718, 23.353], [9.054, 4.574, 18.167], [3.581, 5.344, 21.886], [5.332, 8.007, 22.985], [2.127, 9.802, 13.539], [10.567, 0.562, 16.341], [5.111, 5.511, 17.606], [7.101, 5.978, 19.71], [0.085, 0.094, 21.885], [3.403, 7.83, 18.993], [3.554, 2.689, 19.475], [0.08, 3.909, 23.41], [5.33, 9.474, 21.597], [1.7, 1.574, 19.229], [3.412, 4.044, 18.068], [3.983, 9.55, 18.176], [10.288, 9.481, 17.968], [5.268, 6.662, 19.246], [5.468, 0.449, 17.729], [0.083, 6.72, 23.352], [3.583, 1.469, 23.359], [1.832, 4.223, 21.594], [7.188, 9.885, 18.155], [5.416, 1.764, 19.351], [8.834, 9.478, 21.593], [1.834, 1.496, 21.404], [8.835, 6.749, 21.398], [8.832, 2.757, 22.979], [0.083, 9.161, 23.41], [8.782, 2.908, 19.322], [7.079, 3.908, 23.406], [5.328, 1.495, 21.398], [7.083, 1.468, 23.35], [8.954, 6.587, 19.107], [1.794, 6.552, 19.257], [5.332, 6.746, 21.401], [8.553, 9.482, 16.652], [5.33, 2.758, 22.98], [8.831, 4.226, 21.591], [8.837, 1.498, 21.397], [0.081, 5.343, 21.884], [1.834, 6.745, 21.401], [7.082, 0.091, 21.884], [6.796, 3.103, 19.539], [3.582, 3.91, 23.412], [4.829, 3.141, 16.982], [7.081, 5.343, 21.884], [3.582, 0.092, 21.89], [0.082, 5.622, 19.866], [5.649, 10.3, 14.068], [5.809, 8.435, 18.433], [3.602, 5.401, 19.734], [3.684, 0.21, 19.761], [1.835, 9.472, 21.592], [8.833, 8.01, 22.981], [6.96, 0.356, 19.827], [3.582, 6.718, 23.356], [0.082, 1.468, 23.356], [5.329, 4.224, 21.59], [2.093, 10.352, 17.761], [7.082, 9.159, 23.41], [8.535, 1.441, 17.858], [5.83, 2.493, 13.414], [7.197, 4.052, 16.481], [9.853, 3.294, 16.013], [8.62, 8.653, 18.994], [1.821, 6.919, 13.849], [8.113, 5.348, 14.564], [0.796, 8.522, 16.012], [2.28, 4.36, 15.169], [7.945, 1.342, 15.057], [6.787, 1.086, 13.791], [1.037, 4.167, 16.429], [2.712, 8.22, 12.937], [0.394, 7.709, 18.501], [8.737, 4.96, 16.297], [9.204, 1.66, 16.214], [2.384, 1.38, 14.906], [8.376, 6.671, 17.017], [10.494, 5.597, 15.884], [0.206, 2.734, 19.654], [3.834, 9.276, 16.026], [8.136, 7.983, 15.865], [5.105, 8.82, 14.82], [0.493, 7.09, 15.059], [9.279, 7.615, 14.485], [6.45, 8.06, 15.54]]}, "run_times": ["melt and quench of 2 cells with the learned potential PET-MAD, 64 runs (166 atoms): 2,075 to 5,449 s each on 4 vCPUs (AMD EPYC, Intel Xeon).", "r²SCAN relaxation, 128 runs (166 atoms): 101 to 726 s each on 16 vCPUs (AMD EPYC, Intel Xeon).", "HSE06 single point, 4 runs (166 atoms): 355 to 490 s each on 16 vCPUs (AMD EPYC)."]}